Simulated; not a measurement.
{"formula": "Zr10Ga6C", "space_group": "P-31m", "property": "optical response and colour of a metal", "method": {"name": "r²SCAN", "program": "dft", "known_error": "In our tests on 21 metals, its reflectance near 633 nm missed the measured one by 4 percentage points in the median, but by 19 to 28 in copper, TiN and AuAl₂, and in an earlier test by 38 in VN."}, "notes": ["The spectrum is that of independent particles, without local fields or spin–orbit coupling. The free electrons' damping isn't calculated, but taken as 0.1 eV. The transitions between bands are smeared by 0.1 eV, and their lifetimes, which would smooth peaks and dips, are left out.", "A reflectance is a flat surface's at normal incidence, and the colour is that of its mirror reflection in daylight. They and ε are means over polarisations. The film is free-standing and has that mean ε, and the sunlight is AM1.5G. The sphere is far smaller than the wavelength, and a value for a range is a mean over photon energy.", "The lowest plasmon is taken as the first energy at which ε₁ rises through zero with an ε₂ under 2, or under 5 if that zero is sharp. The strongest peak of energy loss can lie far higher. Over 8 eV ε₁ often grazes zero, so the plasmon can be many eV wide, and another zero could have counted. Its energy hasn't been tested against measurement."], "values": {"unscreened_plasma_energy_of_free_electrons_eV": 2.36, "least_unscreened_plasma_energy_over_polarisations_eV": 1.72, "polarisation_of_plasmon_and_onset": "along c", "lowest_plasmon_eV": 16.93, "interband_onset_eV": null, "reflectance_percent": {"450 nm": 44, "550 nm": 47, "633 nm": 52, "650 nm": 52}, "permittivity_at_633_nm": {"ε1": 1.2, "ε2": 18}, "interband_ε2": {"0.5 eV": 59, "0.75 eV": 41, "1 eV": 34, "1.25 eV": 25, "1.5 eV": 21, "2 eV": 18, "3 eV": 14, "5 eV": 9.5}, "colour_CIELAB": {"L*": 74, "a*": 3, "b*": 3, "C*": 5}, "sunlight_absorbed_by_an_opaque_piece_percent": 47, "daylight_through_a_10_nm_film_percent": 29, "width_of_hyperbolic_range_eV": 0.0, "absorption_of_a_small_sphere_in_water_um2_per_um3": {"400 to 700 nm": 16, "700 to 1350 nm": 5.8}, "mean_interband_ε2_from_800_to_2500_nm": 34}, "structure": {"cell": {"a": 8.113, "c": 5.736}, "sites": [["Zr", "2c", "1/3", "2/3", 0], ["Zr", "2d", "1/3", "2/3", 0.5], ["Zr", "6k", 0.234, 0, 0.2382], ["Ga", "6k", 0.3965, 0, 0.7462], ["C", "1a", 0, 0, 0]], "relaxed_in": "r²SCAN", "starting_structure": "a guess, made by putting other elements into another crystal's structure, and relaxing or resizing it with learned potentials"}, "ground_state": {"method": "r²SCAN", "program": "dft", "energy_above_hull_meV_per_atom": 2, "magnetic_order": "none"}, "notes_on_the_results": {"notes": ["The free electrons' plasma energy is 2.36 eV (1.7 across c and 3.3 along c). The plasmon is given for light polarised along c, where the crystal conducts best. That polarisation's ε₁ first rises through zero at 1.29 eV, but with an ε₂ of 20 that is too damped to count as a plasmon. The lowest zero that is sharp, or has little loss, is the plasmon at 16.93 eV.", "Up to 8 eV, the mean ε₂ of the transitions between bands has a local peak of 11 at 5.9 eV. For light polarised along c, the ε₂ of the transitions between bands is already over 1 at 0.3 eV, the lowest energy that is looked at, so no onset is given. A clear window, in which it stays under 1 just above the plasmon, is looked for only where the plasmon lies under 5 eV.", "At 633 nm, by axis, ε is 3.9 + 19i across c and −4.0 + 18i along c. Depending on the polarisation, it reflects 49% across c and 57% along c, a contrast of 7 points by the unrounded values.", "The absorption of a small sphere of it in water has no strong, clear peak between 0.5 and 5 eV, but rises to 43 μm² per μm³ by 5 eV. The sphere's plasmon needs ε₁ near −3.5 and a small ε₂.", "From 0.3 eV, the lowest energy that is looked at, to 1.17 eV, ε₁ is negative for one polarisation and positive for another, and that is the widest of several such stretches. But to count as hyperbolic it has to be larger in size than ε₂ in both, and no such range is 0.05 eV wide. Within that stretch it comes nearest at 0.44 eV, where ε is 22 + 61i across c and −44 + 77i along c."]}, "run_times": {"this_property": ["r²SCAN single point with independent-particle optics (17 atoms, 162 k-points, 145 empty bands): 29 min on 4 vCPUs (AMD EPYC)."]}}